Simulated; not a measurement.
{"formula": "Ag2BeSiSe4", "space_group": "I-4", "property": "point defect", "of": {"defect": "Se vacancy"}, "method": {"name": "HSE06 supercell at one k-point, with the atoms held where r²SCAN left them after a search in PBEsol, and corrected for its size", "program": "VASP 6.6.1, with our DFT code for the band gap and the permittivities, and pydefect 0.10.1 for the correction", "known_error": "Seven anion vacancies' levels were 0.5 eV from measured ones on average."}, "notes": ["Charges from +2 to −2 were calculated, in a supercell of 48 atoms whose images lie 10.7 Å apart. There, at one mean-value k-point, away from Γ, VASP relaxed 15 defect structures with PBEsol, and then, with r²SCAN, the best at each charge that the defect held. A relaxation stops, often at its first step in the second functional, once it is predicted to gain under 4 meV more in the first or 8 meV in the second, and that gain is counted. One that runs out of steps may have up to 50 meV left. The size correction (after Kumagai and Oba) uses a static permittivity of 8.9 to 9.6 by axis.", "Only the nearest neighbours are listed, so longer bonds may be left out.", "The remaining notes are on the crystal's structure and ground state.", "r²SCAN puts Cu's and Ag's filled d levels too high, so such a compound's gap is typically 0.6 to 1.1 eV too narrow, and can close."], "caution": "Some of these results are doubtful; see the notes after them.", "values": {"host_band_gap_eV": 2.44, "stable_charges": [2, 0, -1, -2], "transition_levels": [{"charges": "+2/0", "above_valence_band_eV": 0.69, "below_conduction_band_eV": 1.75}, {"charges": "0/-1", "above_valence_band_eV": 2.17, "below_conduction_band_eV": 0.27}, {"charges": "-1/-2", "above_valence_band_eV": 2.33, "below_conduction_band_eV": 0.11}]}, "structure": {"cell": {"a": 5.907, "c": 10.243}, "sites": [["Ag", "2a", 0, 0, 0], ["Ag", "2c", 0, 0.5, 0.25], ["Be", "2b", 0, 0, 0.5], ["Si", "2d", 0, 0.5, 0.75], ["Se", "8g", 0.1946, 0.2484, 0.6219]], "relaxed_in": "r²SCAN", "starting_structure": "a calculated one from the Alexandria database"}, "ground_state": {"method": "r²SCAN", "program": "our DFT code", "energy_above_hull_meV_per_atom": 17, "magnetic_order": "none"}, "notes_on_the_results": {"notes": ["VASP then ran HSE06 on five of the defect's structures and on the perfect cell, with the atoms held. Those are the states that were stable in r²SCAN or might become so, and the hybrid hasn't tested any other charge. The valence-band top is the perfect cell's highest level, moved by r²SCAN's step from its k-point to the true top, and the gap of 2.4 eV is HSE06's by our DFT code.", "As the Fermi level rises through the gap, the defect's charge goes from +2 to 0, then −1, then −2. (+2/0) lies 0.69 eV above the valence-band top and 1.75 eV below the conduction-band bottom. It takes more than one electron at once (negative U), and there the charge +1 lies 0.25 eV higher. (0/−1) lies 2.17 eV above the valence-band top and 0.27 eV below the conduction-band bottom. (−1/−2) lies 2.33 eV above the valence-band top and 0.11 eV below the conduction-band bottom.", "Counting from the valence-band top, the study from r²SCAN's energies, in the same gap, has (+2/0) at 0.55 eV; (0/−1) at 2.02 eV; (−1/−2) at 2.29 eV.", "At a charge of +2, its nearest Be (at first 2.24 Å away) moves about 0.75 Å outwards, its nearest Si (at first 2.29 Å away) moves about 0.95 Å outwards, and its 2 nearest Ag (at first 2.66 Å away) move about 0.7 Å outwards. At a charge of 0, one Ag atom nearby moves 2.2 Å towards the site, and then has 1 Si at 2.55 Å, 1 Be at 2.67 Å, 2 Ag at 2.74 to 3.09 Å and 2 Se at 2.88 Å, while one other Ag atom moves 1.1 Å towards the site. At a charge of −1, with one unpaired electron and 67% of the atoms' spin on one Be, two Ag, one Si and one Se, one Ag atom nearby moves 1.9 Å towards the site, and then has 1 Si at 2.54 Å, 1 Be at 2.60 Å, 2 Ag at 2.66 to 3.01 Å and 1 Se at 2.76 Å, while one other Ag atom moves 1.7 Å towards the site. At a charge of −2, one Ag atom nearby moves 1.9 Å towards the site, and then has 1 Be at 2.45 Å, 1 Si at 2.46 Å, 2 Ag at 2.65 to 3.16 Å and 1 Se at 2.92 Å, while one other Ag atom moves 1.6 Å towards the site.", "That near the conduction-band bottom, and at so high a charge, (−1/−2) may not lie in the gap at all, given the error of the correction for the cell's size.", "The charge −1 is stable by only 0.08 eV, which is within this method's error, so it may not be stable at all. HSE06 often makes so wide a gap too narrow, by a few tenths of an eV or, in the widest, by over 2 eV, so levels may lie further from one edge or both than is given, and one just inside the true gap may be missed."]}, "run_times": {"this_property": ["Our DFT code, r²SCAN single point (8 atoms, 4×4×4 k-mesh): 11 s on 4 vCPUs (AMD EPYC).", "Our DFT code, HSE06 single point with band energies (8 atoms, 4×4×4 k-mesh, bands at 2 k-points): 35 s on 16 vCPUs (AMD EPYC).", "Our DFT code, r²SCAN single point with band energies (8 atoms, 5×5×5 k-mesh, bands at 4 k-points): 9 s on 4 vCPUs (AMD EPYC).", "Our DFT code, r²SCAN DFPT Γ-point phonons, permittivity and Born charges with their ground state (8 atoms, 5×5×5 k-mesh, further k-points of its own for the field's response): 58 s on 16 vCPUs (AMD EPYC).", "pydefect, finite-size charge corrections, 19 runs: 2 to 3 s each on 4 vCPUs, summing to 41 s.", "Its runs, timed or not, include those on the perfect crystal, and the semilocal search for the defect's structures."]}}